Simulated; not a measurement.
{"material": "amorphous Zr₀.₆Ba₀.₄O₁.₆ on 4H-SiC", "family": "amorphous insulators on GaN and silicon carbide", "design": {"channel": "4H-SiC", "host": "Zr", "guest": "Ba", "share": 0.4, "nitrogen": 0}, "what": "one periodic stack of amorphous Zr₀.₆Ba₀.₄O₁.₆ and 4H-SiC(0001), with two interfaces", "formula": "Ba14Zr21C120H24O68Si120", "method": "Quenched from the melt with the learned potential PET-MAD, and partly relaxed in r²SCAN with the channel's inner planes held. The barriers use this stack's line-up, HSE06 edges for the channel, and dielectric-dependent PBE0 edges for the vibrating glass. The channel is two mirrored halves, whose backs are capped with hydrogen and face each other across a gap.", "check_against_measurements": {"summary": "Barriers for holes were compared with 18 photoemission values from three groups, mostly of simple oxides on GaN. A change of insulator within one group's values was 0.63 eV off, against 1.03 eV for predicting no change, but among the metal oxides alone it was hardly better than predicting no change. Barriers for electrons failed the same check (1.6 eV off, no better than no change), and oxynitrides, the interface's own dipole and the other properties are unchecked.", "properties": {"barrier for holes": {"bar": "missed, with an error in a change of 0.63 eV, where 0.5 was allowed and predicting no change gives 1.03", "least_change_taken_as_resolved": "0.65 eV"}}, "failed": {"barrier for electrons": "an error in a change of 1.63 eV, against a bar of 0.50 and 1.60 for predicting no change"}}, "known_limit": "Against 12 measured cases on GaN and SiC, ten of this method's conduction edges were within about 0.8 eV, as often high as low. MgO's was about 3 eV too low, and that of an oxide of Al and Ti 1.5 eV too high. So a change in the barrier for electrons between insulators was no better than predicting none.", "caveats": ["By our own rule, a cell is partly crystallised if its cations' strongest Bragg peak is over half a perfect crystal's. Glassy ones have 0.15 to 0.4 of it, and some lie between.", "The hybrid's gaps of these glasses can miss those of real films by about 2 eV either way. Silica's is 9.9 eV against a measured 8.9 (Afanas'ev and Stesmans, 2000), and MgO's barriers on GaN are 2.3 eV for holes and 0.1 for electrons, against a measured 1.2 and 2.8 (Supardan and colleagues, 2019)."], "quench_ps": 13.8, "partly_crystallised": false, "strongest_bragg_peak_of_the_cations": 0.254, "barriers_ev": {"electrons": 0.022, "holes": 2.605}, "r2scan_gap_at_one_k_point_ev": 1.975, "largest_force_left_ev_angstrom": 0.067, "structure_from_learned_potential": {"lattice_angstrom": [[9.228, 5.328, 0.0], [-9.228, 5.328, 0.0], [0.0, 0.0, 47.083]], "sites_fractional": [["Si", 0.9979, 0.5044, 0.5721], ["Si", 0.1619, 0.8373, 0.583], ["Si", 0.9973, 0.0029, 0.5829], ["Si", 0.1669, 0.3348, 0.5826], ["Si", 0.3192, 0.6587, 0.583], ["Si", 0.3306, 0.1706, 0.5828], ["Si", 0.4967, 0.5077, 0.5836], ["Si", 0.6671, 0.837, 0.5828], ["Si", 0.4934, 0.9928, 0.5837], ["Si", 0.6619, 0.3314, 0.5846], ["Si", 0.8324, 0.6731, 0.5835], ["Si", 0.827, 0.1648, 0.5822], ["C", 0.1635, 0.6727, 0.5674], ["C", 0.3305, 0.0014, 0.5696], ["C", 0.1631, 0.1674, 0.5688], ["C", 0.3284, 0.4994, 0.5683], ["C", 0.4939, 0.8272, 0.5697], ["C", 0.4993, 0.3377, 0.5701], ["C", 0.6669, 0.6702, 0.5692], ["C", 0.8326, 0.003, 0.5685], ["C", 0.6612, 0.1652, 0.5697], ["C", 0.8283, 0.5015, 0.5697], ["C", 0.9971, 0.8368, 0.5689], ["C", 0.9975, 0.3349, 0.5691], ["Si", 0.1677, 0.6692, 0.5274], ["Si", 0.333, 0.0006, 0.5293], ["Si", 0.1664, 0.1666, 0.5289], ["Si", 0.3333, 0.4999, 0.5288], ["Si", 0.4992, 0.8318, 0.5294], ["Si", 0.4997, 0.3338, 0.5296], ["Si", 0.6667, 0.6677, 0.5292], ["Si", 0.8329, 0.9999, 0.5287], ["Si", 0.6647, 0.1657, 0.5293], ["Si", 0.831, 0.5002, 0.5281], ["Si", 0.9994, 0.8346, 0.5289], ["Si", 0.9998, 0.3324, 0.5279], ["C", 0.1667, 0.5, 0.5153], ["C", 0.3333, 0.8333, 0.5153], ["C", 0.1667, 1.0, 0.5153], ["C", 0.3333, 0.3333, 0.5153], ["C", 0.5, 0.6667, 0.5153], ["C", 0.5, 0.1667, 0.5153], ["C", 0.6667, 0.5, 0.5153], ["C", 0.8333, 0.8333, 0.5153], ["C", 0.6667, 1.0, 0.5153], ["C", 0.8333, 0.3333, 0.5153], ["C", 0.0, 0.6667, 0.5153], ["C", 0.0, 0.1667, 0.5153], ["Si", 0.1667, 0.5, 0.4751], ["Si", 0.3333, 0.8333, 0.4751], ["Si", 0.1667, 1.0, 0.4751], ["Si", 0.3333, 0.3333, 0.4751], ["Si", 0.5, 0.6667, 0.4751], ["Si", 0.5, 0.1667, 0.4751], ["Si", 0.6667, 0.5, 0.4751], ["Si", 0.8333, 0.8333, 0.4751], ["Si", 0.6667, 1.0, 0.4751], ["Si", 0.8333, 0.3333, 0.4751], ["Si", 0.0, 0.6667, 0.4751], ["Si", 0.0, 0.1667, 0.4751], ["C", 0.1667, 0.6667, 0.4617], ["C", 0.3333, 0.0, 0.4617], ["C", 0.1667, 0.1667, 0.4617], ["C", 0.3333, 0.5, 0.4617], ["C", 0.5, 0.8333, 0.4617], ["C", 0.5, 0.3333, 0.4617], ["C", 0.6667, 0.6667, 0.4617], ["C", 0.8333, 0.0, 0.4617], ["C", 0.6667, 0.1667, 0.4617], ["C", 0.8333, 0.5, 0.4617], ["C", 0.0, 0.8333, 0.4617], ["C", 0.0, 0.3333, 0.4617], ["Si", 0.1667, 0.6667, 0.4216], ["Si", 0.3333, 0.0, 0.4216], ["Si", 0.1667, 0.1667, 0.4216], ["Si", 0.3333, 0.5, 0.4216], ["Si", 0.5, 0.8333, 0.4216], ["Si", 0.5, 0.3333, 0.4216], ["Si", 0.6667, 0.6667, 0.4216], ["Si", 0.8333, 0.0, 0.4216], ["Si", 0.6667, 0.1667, 0.4216], ["Si", 0.8333, 0.5, 0.4216], ["Si", 0.0, 0.8333, 0.4216], ["Si", 0.0, 0.3333, 0.4216], ["C", 1.0, 0.5, 0.4084], ["C", 0.1667, 0.8333, 0.4084], ["C", 0.0, 0.0, 0.4084], ["C", 0.1667, 0.3333, 0.4084], ["C", 0.3333, 0.6667, 0.4084], ["C", 0.3333, 0.1667, 0.4084], ["C", 0.5, 0.5, 0.4084], ["C", 0.6667, 0.8333, 0.4084], ["C", 0.5, 1.0, 0.4084], ["C", 0.6667, 0.3333, 0.4084], ["C", 0.8333, 0.6667, 0.4084], ["C", 0.8333, 0.1667, 0.4084], ["Si", 1.0, 0.5, 0.3681], ["Si", 0.1667, 0.8333, 0.3681], ["Si", 0.0, 0.0, 0.3681], ["Si", 0.1667, 0.3333, 0.3681], ["Si", 0.3333, 0.6667, 0.3681], ["Si", 0.3333, 0.1667, 0.3681], ["Si", 0.5, 0.5, 0.3681], ["Si", 0.6667, 0.8333, 0.3681], ["Si", 0.5, 1.0, 0.3681], ["Si", 0.6667, 0.3333, 0.3681], ["Si", 0.8333, 0.6667, 0.3681], ["Si", 0.8333, 0.1667, 0.3681], ["C", 0.1667, 0.6667, 0.3547], ["C", 0.3333, 0.0, 0.3547], ["C", 0.1667, 0.1667, 0.3547], ["C", 0.3333, 0.5, 0.3547], ["C", 0.5, 0.8333, 0.3547], ["C", 0.5, 0.3333, 0.3547], ["C", 0.6667, 0.6667, 0.3547], ["C", 0.8333, 0.0, 0.3547], ["C", 0.6667, 0.1667, 0.3547], ["C", 0.8333, 0.5, 0.3547], ["C", 0.0, 0.8333, 0.3547], ["C", 0.0, 0.3333, 0.3547], ["H", 0.1667, 0.6667, 0.332], ["H", 0.3333, 0.0, 0.332], ["H", 0.1667, 0.1667, 0.332], ["H", 0.3333, 0.5, 0.332], ["H", 0.5, 0.8333, 0.332], ["H", 0.5, 0.3333, 0.332], ["H", 0.6667, 0.6667, 0.332], ["H", 0.8333, 0.0, 0.332], ["H", 0.6667, 0.1667, 0.332], ["H", 0.8333, 0.5, 0.332], ["H", 0.0, 0.8333, 0.332], ["H", 0.0, 0.3333, 0.332], ["Si", 0.0001, 0.5036, 0.9993], ["Si", 0.1677, 0.8343, 0.0011], ["Si", 0.0088, 0.0035, 0.9989], ["Si", 0.1649, 0.3316, 0.9987], ["Si", 0.3302, 0.6676, 0.0005], ["Si", 0.3364, 0.1718, 0.0004], ["Si", 0.4941, 0.503, 0.9999], ["Si", 0.6627, 0.8363, 0.9981], ["Si", 0.5035, 0.0079, 0.0007], ["Si", 0.6675, 0.3378, 0.9999], ["Si", 0.8273, 0.6686, 0.0009], ["Si", 0.8353, 0.168, 0.0006], ["C", 0.1654, 0.6678, 0.0137], ["C", 0.3343, 0.0024, 0.0134], ["C", 0.1689, 0.1685, 0.0137], ["C", 0.3287, 0.5012, 0.0135], ["C", 0.4991, 0.837, 0.0129], ["C", 0.5018, 0.338, 0.0132], ["C", 0.6631, 0.6709, 0.0129], ["C", 0.8356, 0.9994, 0.0117], ["C", 0.669, 0.1714, 0.0137], ["C", 0.8332, 0.5035, 0.013], ["C", 0.9994, 0.8335, 0.0132], ["C", 0.9996, 0.3364, 0.0128], ["Si", 0.1663, 0.6664, 0.0537], ["Si", 0.3335, 0.0003, 0.0536], ["Si", 0.167, 0.1671, 0.0534], ["Si", 0.3322, 0.4999, 0.0533], ["Si", 0.5001, 0.8338, 0.0533], ["Si", 0.5002, 0.3342, 0.0533], ["Si", 0.6659, 0.6678, 0.0532], ["Si", 0.8339, 0.9995, 0.0528], ["Si", 0.6671, 0.1677, 0.0537], ["Si", 0.8333, 0.5004, 0.0534], ["Si", 0.9999, 0.8335, 0.0535], ["Si", 0.0002, 0.3342, 0.0531], ["C", 0.1667, 0.5, 0.0667], ["C", 0.3333, 0.8333, 0.0667], ["C", 0.1667, 1.0, 0.0667], ["C", 0.3333, 0.3333, 0.0667], ["C", 0.5, 0.6667, 0.0667], ["C", 0.5, 0.1667, 0.0667], ["C", 0.6667, 0.5, 0.0667], ["C", 0.8333, 0.8333, 0.0667], ["C", 0.6667, 1.0, 0.0667], ["C", 0.8333, 0.3333, 0.0667], ["C", 0.0, 0.6667, 0.0667], ["C", 0.0, 0.1667, 0.0667], ["Si", 0.1667, 0.5, 0.107], ["Si", 0.3333, 0.8333, 0.107], ["Si", 0.1667, 1.0, 0.107], ["Si", 0.3333, 0.3333, 0.107], ["Si", 0.5, 0.6667, 0.107], ["Si", 0.5, 0.1667, 0.107], ["Si", 0.6667, 0.5, 0.107], ["Si", 0.8333, 0.8333, 0.107], ["Si", 0.6667, 1.0, 0.107], ["Si", 0.8333, 0.3333, 0.107], ["Si", 0.0, 0.6667, 0.107], ["Si", 0.0, 0.1667, 0.107], ["C", 0.1667, 0.6667, 0.1203], ["C", 0.3333, 0.0, 0.1203], ["C", 0.1667, 0.1667, 0.1203], ["C", 0.3333, 0.5, 0.1203], ["C", 0.5, 0.8333, 0.1203], ["C", 0.5, 0.3333, 0.1203], ["C", 0.6667, 0.6667, 0.1203], ["C", 0.8333, 0.0, 0.1203], ["C", 0.6667, 0.1667, 0.1203], ["C", 0.8333, 0.5, 0.1203], ["C", 0.0, 0.8333, 0.1203], ["C", 0.0, 0.3333, 0.1203], ["Si", 0.1667, 0.6667, 0.1604], ["Si", 0.3333, 0.0, 0.1604], ["Si", 0.1667, 0.1667, 0.1604], ["Si", 0.3333, 0.5, 0.1604], ["Si", 0.5, 0.8333, 0.1604], ["Si", 0.5, 0.3333, 0.1604], ["Si", 0.6667, 0.6667, 0.1604], ["Si", 0.8333, 0.0, 0.1604], ["Si", 0.6667, 0.1667, 0.1604], ["Si", 0.8333, 0.5, 0.1604], ["Si", 0.0, 0.8333, 0.1604], ["Si", 0.0, 0.3333, 0.1604], ["C", 1.0, 0.5, 0.1737], ["C", 0.1667, 0.8333, 0.1737], ["C", 0.0, 0.0, 0.1737], ["C", 0.1667, 0.3333, 0.1737], ["C", 0.3333, 0.6667, 0.1737], ["C", 0.3333, 0.1667, 0.1737], ["C", 0.5, 0.5, 0.1737], ["C", 0.6667, 0.8333, 0.1737], ["C", 0.5, 1.0, 0.1737], ["C", 0.6667, 0.3333, 0.1737], ["C", 0.8333, 0.6667, 0.1737], ["C", 0.8333, 0.1667, 0.1737], ["Si", 1.0, 0.5, 0.2139], ["Si", 0.1667, 0.8333, 0.2139], ["Si", 0.0, 0.0, 0.2139], ["Si", 0.1667, 0.3333, 0.2139], ["Si", 0.3333, 0.6667, 0.2139], ["Si", 0.3333, 0.1667, 0.2139], ["Si", 0.5, 0.5, 0.2139], ["Si", 0.6667, 0.8333, 0.2139], ["Si", 0.5, 1.0, 0.2139], ["Si", 0.6667, 0.3333, 0.2139], ["Si", 0.8333, 0.6667, 0.2139], ["Si", 0.8333, 0.1667, 0.2139], ["C", 0.1667, 0.6667, 0.2273], ["C", 0.3333, 0.0, 0.2273], ["C", 0.1667, 0.1667, 0.2273], ["C", 0.3333, 0.5, 0.2273], ["C", 0.5, 0.8333, 0.2273], ["C", 0.5, 0.3333, 0.2273], ["C", 0.6667, 0.6667, 0.2273], ["C", 0.8333, 0.0, 0.2273], ["C", 0.6667, 0.1667, 0.2273], ["C", 0.8333, 0.5, 0.2273], ["C", 0.0, 0.8333, 0.2273], ["C", 0.0, 0.3333, 0.2273], ["H", 0.1667, 0.6667, 0.25], ["H", 0.3333, 0.0, 0.25], ["H", 0.1667, 0.1667, 0.25], ["H", 0.3333, 0.5, 0.25], ["H", 0.5, 0.8333, 0.25], ["H", 0.5, 0.3333, 0.25], ["H", 0.6667, 0.6667, 0.25], ["H", 0.8333, 0.0, 0.25], ["H", 0.6667, 0.1667, 0.25], ["H", 0.8333, 0.5, 0.25], ["H", 0.0, 0.8333, 0.25], ["H", 0.0, 0.3333, 0.25], ["Zr", 0.7174, 0.1604, 0.7048], ["O", 0.099, 0.352, 0.7605], ["O", 0.3229, 0.1793, 0.6172], ["O", 0.1451, 0.8296, 0.6173], ["Zr", 0.7073, 0.202, 0.9392], ["O", 0.651, 0.8145, 0.8542], ["O", 0.495, 0.5333, 0.617], ["Zr", 0.4614, 0.1072, 0.8896], ["O", 0.6354, 0.2825, 0.9043], ["O", 0.8773, 0.5167, 0.7787], ["O", 0.4523, 0.7151, 0.9073], ["O", 0.5187, 0.0232, 0.9651], ["Zr", 0.8563, 0.3905, 0.8813], ["O", 0.062, 0.4782, 0.812], ["Ba", 0.5844, 0.528, 0.8432], ["O", 0.34, 0.3423, 0.6727], ["Ba", 0.2498, 0.4499, 0.7106], ["O", 0.9502, 0.778, 0.7263], ["O", 0.0125, 0.0908, 0.7813], ["O", 0.3238, 0.6675, 0.7561], ["Ba", 0.179, 0.4608, 0.9253], ["O", 0.0047, 0.5245, 0.9642], ["O", 0.7916, 0.2485, 0.8501], ["Zr", 0.2187, 0.2012, 0.8668], ["O", 0.3323, 0.9278, 0.9153], ["O", 0.2088, 0.0299, 0.8424], ["Zr", 0.9723, 0.6736, 0.9419], ["O", 0.452, 0.2536, 0.857], ["O", 0.6881, 0.86, 0.6172], ["Zr", 0.2107, 0.4923, 0.8423], ["O", 0.6419, 0.8407, 0.9627], ["Zr", 0.8188, 0.3768, 0.8136], ["O", 0.38, 0.4148, 0.7554], ["Zr", 0.2088, 0.2723, 0.7865], ["O", 0.6732, 0.7319, 0.7603], ["O", 0.1589, 0.7772, 0.7777], ["Zr", 0.8269, 0.0201, 0.6473], ["O", 0.8233, 0.8434, 0.6712], ["Ba", 0.0923, 0.7597, 0.8656], ["O", 0.1662, 0.0121, 0.6653], ["Zr", 0.4114, 0.1272, 0.823], ["O", 0.1575, 0.2724, 0.8281], ["Zr", 0.1899, 0.2056, 0.6478], ["O", 0.9819, 0.6616, 0.6707], ["Ba", 0.5841, 0.3359, 0.7508], ["O", 0.8184, 0.2892, 0.739], ["O", 0.3142, 0.4244, 0.8719], ["Zr", 0.7307, 0.7726, 0.7146], ["O", 0.3268, 0.6802, 0.9653], ["O", 0.7004, 0.56, 0.712], ["Ba", 0.4684, 0.122, 0.6533], ["O", 0.8172, 0.6657, 0.9652], ["O", 0.6721, 0.0284, 0.6695], ["Zr", 0.4608, 0.6158, 0.7698], ["O", 0.8266, 0.1601, 0.9659], ["O", 0.0355, 0.8547, 0.9168], ["O", 0.0716, 0.4895, 0.873], ["O", 0.675, 0.3374, 0.9645], ["Zr", 0.8911, 0.1729, 0.7596], ["Ba", 0.6325, 0.5051, 0.6551], ["Ba", 0.874, 0.001, 0.9247], ["O", 0.7948, 0.3621, 0.6856], ["O", 0.0029, 0.192, 0.6657], ["O", 0.8326, 0.5183, 0.8464], ["O", 0.4676, 0.0061, 0.8531], ["O", 0.381, 0.526, 0.8085], ["O", 0.2697, 0.6326, 0.6157], ["Ba", 0.9728, 0.4234, 0.6406], ["O", 0.4831, 0.5077, 0.9663], ["Ba", 0.2579, 0.879, 0.7283], ["Ba", 0.94, 0.8078, 0.7788], ["O", 0.3052, 0.1573, 0.9046], ["O", 0.1565, 0.3264, 0.6169], ["Zr", 0.9005, 0.5763, 0.7081], ["O", 0.3419, 0.1634, 0.9658], ["O", 0.5299, 0.6915, 0.7042], ["O", 0.484, 0.9735, 0.6175], ["O", 0.6029, 0.0135, 0.9088], ["Ba", 0.5775, 0.4766, 0.9262], ["Ba", 0.8673, 0.0658, 0.835], ["O", 0.1656, 0.8319, 0.9655], ["O", 0.9956, 0.0021, 0.6187], ["Zr", 0.0084, 0.834, 0.6469], ["Zr", 0.2119, 0.0106, 0.9385], ["O", 0.8812, 0.5637, 0.9074], ["O", 0.7971, 0.1851, 0.7946], ["O", 0.837, 0.1676, 0.6166], ["O", 0.0242, 0.1133, 0.8806], ["O", 0.0347, 0.0012, 0.9644], ["O", 0.8826, 0.2815, 0.9145], ["O", 0.0766, 0.5866, 0.7267], ["O", 0.6006, 0.3007, 0.8075], ["Zr", 0.5007, 0.835, 0.8715], ["Zr", 0.4716, 0.8399, 0.9408], ["O", 0.3233, 0.707, 0.85], ["O", 0.3216, 0.1643, 0.788], ["O", 0.7907, 0.0244, 0.7274], ["O", 0.6741, 0.3385, 0.6189], ["Zr", 0.0946, 0.5739, 0.7708], ["Ba", 0.468, 0.7413, 0.649], ["O", 0.5205, 0.1109, 0.7151], ["O", 0.1548, 0.317, 0.9651], ["O", 0.8434, 0.6796, 0.618]]}, "structure_after_r2scan": {"lattice_angstrom": [[9.228, 5.328, 0.0], [-9.228, 5.328, 0.0], [0.0, 0.0, 47.083]], "sites_fractional": [["Si", 0.9989, 0.5015, 0.5725], ["Si", 0.1637, 0.8336, 0.5823], ["Si", 0.9992, 0.9985, 0.5825], ["Si", 0.1691, 0.331, 0.5827], ["Si", 0.3196, 0.6548, 0.5828], ["Si", 0.3327, 0.1667, 0.5825], ["Si", 0.4976, 0.5043, 0.5834], ["Si", 0.6677, 0.8326, 0.5825], ["Si", 0.4947, 0.9901, 0.5836], ["Si", 0.6637, 0.3291, 0.5843], ["Si", 0.8337, 0.6689, 0.583], ["Si", 0.8276, 0.1606, 0.5823], ["C", 0.1644, 0.6691, 0.5672], ["C", 0.3321, 0.9985, 0.5694], ["C", 0.1647, 0.164, 0.5688], ["C", 0.3295, 0.4963, 0.5683], ["C", 0.4948, 0.8246, 0.5698], ["C", 0.5002, 0.3349, 0.5701], ["C", 0.6676, 0.6666, 0.5691], ["C", 0.8337, 0.9994, 0.5686], ["C", 0.6625, 0.1624, 0.5697], ["C", 0.8295, 0.4985, 0.5693], ["C", 0.9984, 0.8332, 0.5687], ["C", 0.9985, 0.3318, 0.5696], ["Si", 0.1675, 0.6685, 0.5273], ["Si", 0.3332, 0.0001, 0.5292], ["Si", 0.1668, 0.1661, 0.5289], ["Si", 0.3334, 0.4993, 0.5288], ["Si", 0.4991, 0.8311, 0.5294], ["Si", 0.4998, 0.3334, 0.5296], ["Si", 0.6668, 0.6671, 0.5291], ["Si", 0.833, 0.9993, 0.5287], ["Si", 0.6648, 0.1651, 0.5294], ["Si", 0.8315, 0.4998, 0.528], ["Si", 0.9996, 0.8341, 0.5288], ["Si", 1.0, 0.3323, 0.528], ["C", 0.1667, 0.5, 0.5153], ["C", 0.3333, 0.8333, 0.5153], ["C", 0.1667, 1.0, 0.5153], ["C", 0.3333, 0.3333, 0.5153], ["C", 0.5, 0.6667, 0.5153], ["C", 0.5, 0.1667, 0.5153], ["C", 0.6667, 0.5, 0.5153], ["C", 0.8333, 0.8333, 0.5153], ["C", 0.6667, 1.0, 0.5153], ["C", 0.8333, 0.3333, 0.5153], ["C", 0.0, 0.6667, 0.5153], ["C", 0.0, 0.1667, 0.5153], ["Si", 0.1667, 0.5, 0.4751], ["Si", 0.3333, 0.8333, 0.4751], ["Si", 0.1667, 1.0, 0.4751], ["Si", 0.3333, 0.3333, 0.4751], ["Si", 0.5, 0.6667, 0.4751], ["Si", 0.5, 0.1667, 0.4751], ["Si", 0.6667, 0.5, 0.4751], ["Si", 0.8333, 0.8333, 0.4751], ["Si", 0.6667, 1.0, 0.4751], ["Si", 0.8333, 0.3333, 0.4751], ["Si", 0.0, 0.6667, 0.4751], ["Si", 0.0, 0.1667, 0.4751], ["C", 0.1667, 0.6667, 0.4617], ["C", 0.3333, 0.0, 0.4617], ["C", 0.1667, 0.1667, 0.4617], ["C", 0.3333, 0.5, 0.4617], ["C", 0.5, 0.8333, 0.4617], ["C", 0.5, 0.3333, 0.4617], ["C", 0.6667, 0.6667, 0.4617], ["C", 0.8333, 0.0, 0.4617], ["C", 0.6667, 0.1667, 0.4617], ["C", 0.8333, 0.5, 0.4617], ["C", 0.0, 0.8333, 0.4617], ["C", 0.0, 0.3333, 0.4617], ["Si", 0.1667, 0.6667, 0.4216], ["Si", 0.3333, 0.0, 0.4216], ["Si", 0.1667, 0.1667, 0.4216], ["Si", 0.3333, 0.5, 0.4216], ["Si", 0.5, 0.8333, 0.4216], ["Si", 0.5, 0.3333, 0.4216], ["Si", 0.6667, 0.6667, 0.4216], ["Si", 0.8333, 0.0, 0.4216], ["Si", 0.6667, 0.1667, 0.4216], ["Si", 0.8333, 0.5, 0.4216], ["Si", 0.0, 0.8333, 0.4216], ["Si", 0.0, 0.3333, 0.4216], ["C", 1.0, 0.5, 0.4084], ["C", 0.1667, 0.8333, 0.4084], ["C", 0.0, 0.0, 0.4084], ["C", 0.1667, 0.3333, 0.4084], ["C", 0.3333, 0.6667, 0.4084], ["C", 0.3333, 0.1667, 0.4084], ["C", 0.5, 0.5, 0.4084], ["C", 0.6667, 0.8333, 0.4084], ["C", 0.5, 1.0, 0.4084], ["C", 0.6667, 0.3333, 0.4084], ["C", 0.8333, 0.6667, 0.4084], ["C", 0.8333, 0.1667, 0.4084], ["Si", 1.0, 0.5, 0.3681], ["Si", 0.1667, 0.8333, 0.3681], ["Si", 0.0, 0.0, 0.3681], ["Si", 0.1667, 0.3333, 0.3681], ["Si", 0.3333, 0.6667, 0.3681], ["Si", 0.3333, 0.1667, 0.3681], ["Si", 0.5, 0.5, 0.3681], ["Si", 0.6667, 0.8333, 0.3681], ["Si", 0.5, 1.0, 0.3681], ["Si", 0.6667, 0.3333, 0.3681], ["Si", 0.8333, 0.6667, 0.3681], ["Si", 0.8333, 0.1667, 0.3681], ["C", 0.1667, 0.6667, 0.3547], ["C", 0.3333, 0.0, 0.3547], ["C", 0.1667, 0.1667, 0.3547], ["C", 0.3333, 0.5, 0.3547], ["C", 0.5, 0.8333, 0.3547], ["C", 0.5, 0.3333, 0.3547], ["C", 0.6667, 0.6667, 0.3547], ["C", 0.8333, 0.0, 0.3547], ["C", 0.6667, 0.1667, 0.3547], ["C", 0.8333, 0.5, 0.3547], ["C", 0.0, 0.8333, 0.3547], ["C", 0.0, 0.3333, 0.3547], ["H", 0.1667, 0.6667, 0.332], ["H", 0.3333, 0.0, 0.332], ["H", 0.1667, 0.1667, 0.332], ["H", 0.3333, 0.5, 0.332], ["H", 0.5, 0.8333, 0.332], ["H", 0.5, 0.3333, 0.332], ["H", 0.6667, 0.6667, 0.332], ["H", 0.8333, 0.0, 0.332], ["H", 0.6667, 0.1667, 0.332], ["H", 0.8333, 0.5, 0.332], ["H", 0.0, 0.8333, 0.332], ["H", 0.0, 0.3333, 0.332], ["Si", 0.0014, 0.5015, 0.9998], ["Si", 0.1677, 0.8314, 0.0013], ["Si", 0.0108, 0.0022, 0.9988], ["Si", 0.1676, 0.3312, 0.9988], ["Si", 0.3317, 0.6662, 0.0007], ["Si", 0.337, 0.1708, 0.9998], ["Si", 0.4976, 0.5047, 0.9998], ["Si", 0.6659, 0.8353, 0.9986], ["Si", 0.5046, 0.0058, 0.0004], ["Si", 0.6693, 0.3358, 0.9998], ["Si", 0.8291, 0.6667, 0.0006], ["Si", 0.8373, 0.1664, 0.0009], ["C", 0.1668, 0.6663, 0.0139], ["C", 0.3351, 0.0013, 0.0128], ["C", 0.1705, 0.1678, 0.0136], ["C", 0.3309, 0.5004, 0.0136], ["C", 0.5006, 0.8358, 0.0129], ["C", 0.503, 0.3371, 0.0126], ["C", 0.6662, 0.6703, 0.0131], ["C", 0.8379, 0.9987, 0.0119], ["C", 0.6701, 0.1694, 0.0136], ["C", 0.8341, 0.5016, 0.0131], ["C", 0.0005, 0.832, 0.0131], ["C", 0.0015, 0.3348, 0.0129], ["Si", 0.1664, 0.6661, 0.0538], ["Si", 0.3336, 0.0001, 0.0534], ["Si", 0.1673, 0.1669, 0.0533], ["Si", 0.3324, 0.4997, 0.0533], ["Si", 0.5002, 0.8336, 0.0533], ["Si", 0.5004, 0.334, 0.0531], ["Si", 0.6665, 0.6677, 0.0533], ["Si", 0.8344, 0.9992, 0.0528], ["Si", 0.6671, 0.1673, 0.0536], ["Si", 0.8333, 0.5, 0.0533], ["Si", 0.9998, 0.8332, 0.0534], ["Si", 0.0005, 0.3339, 0.0531], ["C", 0.1667, 0.5, 0.0667], ["C", 0.3333, 0.8333, 0.0667], ["C", 0.1667, 1.0, 0.0667], ["C", 0.3333, 0.3333, 0.0667], ["C", 0.5, 0.6667, 0.0667], ["C", 0.5, 0.1667, 0.0667], ["C", 0.6667, 0.5, 0.0667], ["C", 0.8333, 0.8333, 0.0667], ["C", 0.6667, 1.0, 0.0667], ["C", 0.8333, 0.3333, 0.0667], ["C", 0.0, 0.6667, 0.0667], ["C", 0.0, 0.1667, 0.0667], ["Si", 0.1667, 0.5, 0.107], ["Si", 0.3333, 0.8333, 0.107], ["Si", 0.1667, 1.0, 0.107], ["Si", 0.3333, 0.3333, 0.107], ["Si", 0.5, 0.6667, 0.107], ["Si", 0.5, 0.1667, 0.107], ["Si", 0.6667, 0.5, 0.107], ["Si", 0.8333, 0.8333, 0.107], ["Si", 0.6667, 1.0, 0.107], ["Si", 0.8333, 0.3333, 0.107], ["Si", 0.0, 0.6667, 0.107], ["Si", 0.0, 0.1667, 0.107], ["C", 0.1667, 0.6667, 0.1203], ["C", 0.3333, 0.0, 0.1203], ["C", 0.1667, 0.1667, 0.1203], ["C", 0.3333, 0.5, 0.1203], ["C", 0.5, 0.8333, 0.1203], ["C", 0.5, 0.3333, 0.1203], ["C", 0.6667, 0.6667, 0.1203], ["C", 0.8333, 0.0, 0.1203], ["C", 0.6667, 0.1667, 0.1203], ["C", 0.8333, 0.5, 0.1203], ["C", 0.0, 0.8333, 0.1203], ["C", 0.0, 0.3333, 0.1203], ["Si", 0.1667, 0.6667, 0.1604], ["Si", 0.3333, 0.0, 0.1604], ["Si", 0.1667, 0.1667, 0.1604], ["Si", 0.3333, 0.5, 0.1604], ["Si", 0.5, 0.8333, 0.1604], ["Si", 0.5, 0.3333, 0.1604], ["Si", 0.6667, 0.6667, 0.1604], ["Si", 0.8333, 0.0, 0.1604], ["Si", 0.6667, 0.1667, 0.1604], ["Si", 0.8333, 0.5, 0.1604], ["Si", 0.0, 0.8333, 0.1604], ["Si", 0.0, 0.3333, 0.1604], ["C", 1.0, 0.5, 0.1737], ["C", 0.1667, 0.8333, 0.1737], ["C", 0.0, 0.0, 0.1737], ["C", 0.1667, 0.3333, 0.1737], ["C", 0.3333, 0.6667, 0.1737], ["C", 0.3333, 0.1667, 0.1737], ["C", 0.5, 0.5, 0.1737], ["C", 0.6667, 0.8333, 0.1737], ["C", 0.5, 1.0, 0.1737], ["C", 0.6667, 0.3333, 0.1737], ["C", 0.8333, 0.6667, 0.1737], ["C", 0.8333, 0.1667, 0.1737], ["Si", 1.0, 0.5, 0.2139], ["Si", 0.1667, 0.8333, 0.2139], ["Si", 0.0, 0.0, 0.2139], ["Si", 0.1667, 0.3333, 0.2139], ["Si", 0.3333, 0.6667, 0.2139], ["Si", 0.3333, 0.1667, 0.2139], ["Si", 0.5, 0.5, 0.2139], ["Si", 0.6667, 0.8333, 0.2139], ["Si", 0.5, 1.0, 0.2139], ["Si", 0.6667, 0.3333, 0.2139], ["Si", 0.8333, 0.6667, 0.2139], ["Si", 0.8333, 0.1667, 0.2139], ["C", 0.1667, 0.6667, 0.2273], ["C", 0.3333, 0.0, 0.2273], ["C", 0.1667, 0.1667, 0.2273], ["C", 0.3333, 0.5, 0.2273], ["C", 0.5, 0.8333, 0.2273], ["C", 0.5, 0.3333, 0.2273], ["C", 0.6667, 0.6667, 0.2273], ["C", 0.8333, 0.0, 0.2273], ["C", 0.6667, 0.1667, 0.2273], ["C", 0.8333, 0.5, 0.2273], ["C", 0.0, 0.8333, 0.2273], ["C", 0.0, 0.3333, 0.2273], ["H", 0.1667, 0.6667, 0.25], ["H", 0.3333, 0.0, 0.25], ["H", 0.1667, 0.1667, 0.25], ["H", 0.3333, 0.5, 0.25], ["H", 0.5, 0.8333, 0.25], ["H", 0.5, 0.3333, 0.25], ["H", 0.6667, 0.6667, 0.25], ["H", 0.8333, 0.0, 0.25], ["H", 0.6667, 0.1667, 0.25], ["H", 0.8333, 0.5, 0.25], ["H", 0.0, 0.8333, 0.25], ["H", 0.0, 0.3333, 0.25], ["Zr", 0.7234, 0.1364, 0.7043], ["O", 0.1117, 0.3251, 0.7587], ["O", 0.3269, 0.17, 0.6171], ["O", 0.1492, 0.8232, 0.6168], ["Zr", 0.7138, 0.1976, 0.9396], ["O", 0.6713, 0.7986, 0.857], ["O", 0.4951, 0.5283, 0.617], ["Zr", 0.4723, 0.09, 0.8896], ["O", 0.6457, 0.2736, 0.9033], ["O", 0.8908, 0.4952, 0.7775], ["O", 0.4547, 0.7045, 0.9079], ["O", 0.5207, 0.0196, 0.9647], ["Zr", 0.8705, 0.3743, 0.8804], ["O", 0.0858, 0.4662, 0.8101], ["Ba", 0.6024, 0.5118, 0.8455], ["O", 0.3468, 0.3246, 0.6721], ["Ba", 0.2724, 0.4426, 0.7104], ["O", 0.9528, 0.7619, 0.7254], ["O", 0.028, 0.0649, 0.7796], ["O", 0.3335, 0.6343, 0.757], ["Ba", 0.177, 0.4613, 0.9261], ["O", 0.005, 0.518, 0.9647], ["O", 0.8141, 0.2317, 0.8492], ["Zr", 0.2309, 0.1836, 0.8661], ["O", 0.335, 0.9131, 0.9152], ["O", 0.2239, 0.0088, 0.8434], ["Zr", 0.9733, 0.665, 0.942], ["O", 0.4649, 0.2356, 0.8564], ["O", 0.6889, 0.8504, 0.617], ["Zr", 0.2282, 0.4748, 0.8415], ["O", 0.6495, 0.8421, 0.9632], ["Zr", 0.8395, 0.3588, 0.8126], ["O", 0.3946, 0.3911, 0.7557], ["Zr", 0.2219, 0.248, 0.7855], ["O", 0.6857, 0.7139, 0.7599], ["O", 0.1685, 0.7616, 0.773], ["Zr", 0.833, 0.0072, 0.6463], ["O", 0.8347, 0.8323, 0.6702], ["Ba", 0.1131, 0.7443, 0.8669], ["O", 0.1706, 0.9974, 0.666], ["Zr", 0.4281, 0.1079, 0.8229], ["O", 0.1718, 0.253, 0.8272], ["Zr", 0.1941, 0.1914, 0.6472], ["O", 0.9901, 0.6486, 0.6703], ["Ba", 0.5957, 0.3104, 0.7512], ["O", 0.8292, 0.2628, 0.7381], ["O", 0.3304, 0.4065, 0.8718], ["Zr", 0.7473, 0.7623, 0.7145], ["O", 0.328, 0.6781, 0.9654], ["O", 0.7105, 0.5367, 0.7122], ["Ba", 0.4886, 0.1284, 0.6528], ["O", 0.8205, 0.6619, 0.9651], ["O", 0.6757, 0.01, 0.6688], ["Zr", 0.4765, 0.5913, 0.7708], ["O", 0.8326, 0.1581, 0.9661], ["O", 0.038, 0.8485, 0.9169], ["O", 0.0862, 0.4685, 0.8714], ["O", 0.676, 0.3315, 0.9643], ["Zr", 0.9065, 0.1489, 0.7581], ["Ba", 0.6375, 0.5072, 0.6546], ["Ba", 0.8787, 0.9933, 0.9245], ["O", 0.8024, 0.3418, 0.6852], ["O", 0.0075, 0.1783, 0.6656], ["O", 0.8489, 0.5002, 0.8451], ["O", 0.4818, 0.9877, 0.8535], ["O", 0.406, 0.507, 0.8096], ["O", 0.2697, 0.6264, 0.6157], ["Ba", 0.9838, 0.4092, 0.64], ["O", 0.4914, 0.5193, 0.9663], ["Ba", 0.2342, 0.8735, 0.7219], ["Ba", 0.945, 0.7778, 0.7794], ["O", 0.3186, 0.1462, 0.9047], ["O", 0.1608, 0.318, 0.6171], ["Zr", 0.9023, 0.5471, 0.7064], ["O", 0.3439, 0.165, 0.9649], ["O", 0.548, 0.6714, 0.7016], ["O", 0.4867, 0.9703, 0.6175], ["O", 0.6094, 0.0038, 0.9092], ["Ba", 0.5173, 0.4117, 0.9277], ["Ba", 0.8831, 0.0462, 0.8343], ["O", 0.1645, 0.8243, 0.9655], ["O", 0.0002, 0.9945, 0.6186], ["Zr", 0.0123, 0.8203, 0.6463], ["Zr", 0.214, 0.9995, 0.9386], ["O", 0.9232, 0.5585, 0.9059], ["O", 0.8212, 0.1682, 0.7936], ["O", 0.8378, 0.1581, 0.6168], ["O", 0.0379, 0.101, 0.8803], ["O", 0.0399, 0.9995, 0.9643], ["O", 0.8896, 0.2678, 0.9145], ["O", 0.0871, 0.5696, 0.7245], ["O", 0.6193, 0.2742, 0.8073], ["Zr", 0.5154, 0.8192, 0.8717], ["Zr", 0.4787, 0.8328, 0.9413], ["O", 0.3439, 0.6894, 0.8491], ["O", 0.3364, 0.1429, 0.7882], ["O", 0.7978, 0.996, 0.7261], ["O", 0.6776, 0.3368, 0.6186], ["Zr", 0.1126, 0.5607, 0.7683], ["Ba", 0.4693, 0.7387, 0.6484], ["O", 0.5279, 0.0917, 0.714], ["O", 0.163, 0.3186, 0.9651], ["O", 0.8466, 0.6737, 0.6176]]}, "definitions": "The barrier for holes is the channel's valence edge less the insulator's, and that for electrons is the insulator's conduction edge less the channel's. By our own rule, the glass's valence edge passes over one filled level for every 20 anions, which in oxides usually puts it 0.2 to 0.7 eV under the highest, and with nitrogen can put it further. Its conduction edge passes over up to as many empty levels that are spread over fewer than ten atoms.", "run_times": ["r²SCAN and HSE06 on the channel's crystal (8 atoms): 8 s on 16 vCPUs (Intel Xeon).", "melt, quench and vibrations of the glass with PET-MAD, 6 runs (96 atoms): 1,383 to 2,391 s each on 4 vCPUs (AMD EPYC).", "r²SCAN relaxation of the glass in the DFT code, 6 runs (96 atoms): 155 to 1,213 s each on 16 vCPUs (Intel Xeon).", "levels of the glass in the DFT code, once with HSE06 and twice with dielectric-dependent PBE0, 6 runs (96 atoms): 317 to 532 s each on 16 vCPUs (Intel Xeon).", "melt and quench of the insulator on the channel with PET-MAD, 10 runs (271 atoms): 1,001 to 1,258 s each on 16 vCPUs (Intel Xeon).", "r²SCAN relaxation of the stack in the DFT code, 10 runs (367 atoms): 200 to 498 s each on 16 vCPUs (Intel Xeon)."]}